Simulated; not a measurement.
{"formula": "AgTaO3", "space_group": "Pnma", "property": "relaxed structure and formation energy", "method": {"name": "r²SCAN", "program": "dft", "known_error": "On oxides and halides in our tests, it missed measured formation enthalpies by 0.07 eV per atom and volumes by 1% on average. Its competing phases and elements may have used any of our builds. Put on one zero, their energies agreed within 0.13 meV per atom in nine of ten, but about one magnetic run in fifty ended in another state."}, "notes": ["The values with spin–orbit coupling rest on a further run, with no atom moved. All the others leave it out.", "The hull is built from a list of measured and predicted phases of these elements, in the same method. Most of those were relaxed by a learned potential and then loosely by DFT, which in a few left the potential's cell as it was.", "In our tests the cohesive energies of 22 transition metals missed by 0.4 eV per atom on average, and a compound carries its elements' errors in proportion.", "A label such as O1 counts that element's sites, in the structure's order.", "The formation energy is relative to fcc Ag, bcc Ta and O₂ molecules.", "r²SCAN puts Cu's and Ag's filled d levels too high, so such a compound's gap is typically 0.8 to 1.5 eV too narrow, and can close."], "values": {"formation_energy_eV_per_atom": -2.231, "energy_above_hull_meV_per_atom": 0, "cohesive_energy_eV_per_atom": 6.1, "band_gap_eV": 2.32, "gap_is_direct": false, "least_direct_gap_eV": 2.34, "density_g_per_cm3": 9.24, "volume_Å3_per_atom": 12.11, "magnetic_order": "none", "formation_energy_with_spin_orbit_eV_per_atom": -2.226, "band_gap_with_spin_orbit_eV": 2.22, "least_direct_gap_with_spin_orbit_eV": 2.24, "dimensions_of_bonding": 3, "is_polar": false, "nearest_neighbours_Å": {"Ta–O": 1.99, "Ag–O": 2.45}, "neighbours": {"Ag": "9 O at 2.45 to 2.90 Å [3 more O at 3.08 to 3.12 Å]", "Ta": "6 O at 1.99 Å [TaO₆ octahedron]", "O1": "2 Ta at 1.99 Å (161° apart) and 3 Ag (1 at 2.45, 1 at 2.73 and 1 at 2.90 Å)", "O2": "2 Ta at 1.99 Å (162° apart) and 3 Ag (1 at 2.48, 1 at 2.75 and 1 at 2.79 Å)"}, "shortest_distances_of_other_pairs_Å": {"Ag–Ta": 3.38, "Ag–Ag": 3.91, "Ta–Ta": 3.93}, "lowest_mixture_of_other_formulas": [{"formula": "Ag2Ta4O11", "space_group": "R-3c", "share_of_atoms": 0.85, "formation_energy_eV_per_atom": -2.598, "structure_is_from": "the Materials Project"}, {"formula": "Ag2O", "space_group": "Pn-3m", "share_of_atoms": 0.15, "formation_energy_eV_per_atom": -0.148, "structure_is_from": "the Materials Project"}], "energy_above_that_mixture_meV_per_atom": -1}, "measured": ["Measured on AgTaO3 (perovskite type): density 9.244 g/cm³ (X-ray cell volume).", "Measured on TaAgO3 (R3c): volume 12.10 Å³/atom (diffraction)."], "structure": {"cell": {"a": 5.585, "b": 7.851, "c": 5.525}, "sites": [["Ag", "4c", 0.0078, 0.25, 0.4983], ["Ta", "4a", 0, 0, 0], ["O", "4c", 0.4925, 0.25, 0.5585], ["O", "8d", 0.2233, 0.5295, 0.7226]], "relaxed_in": "r²SCAN", "before_relaxation": {"source": "a calculated one from the Open Quantum Materials Database", "space_group": "Pnma", "cell": {"a": 5.589, "b": 7.855, "c": 5.499}, "sites": [["Ag", "4c", 0.015, 0.25, 0.4958], ["Ta", "4a", 0, 0, 0], ["O", "4c", 0.4902, 0.25, 0.5621], ["O", "8d", 0.2159, 0.5311, 0.7145]]}}, "notes_on_the_results": {"notes": ["DFT reaches this structure both by itself and after a learned potential has taken the relaxation's first steps. No distortion of lower symmetry was looked for, except any that an order of spins or orbitals brings, so the crystal may be unstable against one.", "Through its 9 O, Ag shares faces with 2 Ta, edges with 6 Ag and 6 Ta, and corners with 6 Ag. Through its 6 O, Ta shares faces with 2 Ag, edges with 6 Ag, and corners with 6 Ta (Ta–O–Ta 161 to 162°).", "Another structure of this formula, one from the Materials Project in space group R-3c, lies 1 meV per atom below the crystal, which counts as a tie, and has nearly the same volume.", "No moments survive from a start with parallel spins.", "The band gap is indirect, from a point near k = (0.13, 0.5, 0.48) to Γ. The least direct gap lies at the zone-boundary point k = (0.5, 0, 0.5). Here k is in the reciprocal axes of the conventional cell."]}, "run_times": {"relaxation_and_ground_state": ["The learned potential PET-MAD, first guess at the structure, which DFT may not use (20 atoms): 11 s on 4 vCPUs (Intel Xeon).", "r²SCAN single point, 4 runs (20 atoms): from 7 s (24 k-points) to 18 s (150 k-points) on 4 vCPUs (AMD EPYC), summing to 50 s.", "r²SCAN relaxation, 2 runs (20 atoms): 10 s (24 k-points, 3 steps) and 21 s (36 k-points, 8 steps) on 4 vCPUs (AMD EPYC).", "r²SCAN single point with band energies (20 atoms, 36 k-points, bands at 75 k-points): 11 s on 16 vCPUs (AMD EPYC).", "r²SCAN single point with band energies, 2 runs (20 atoms, 36 k-points): 13 s (bands at 14 k-points) and 15 s (bands at 36 k-points) on 4 vCPUs (AMD EPYC).", "r²SCAN+SOC single point with band energies (20 atoms, 24 k-points, bands at 13 k-points): 11 s on 16 vCPUs (AMD EPYC).", "Together these used 14 vCPU-minutes."]}}